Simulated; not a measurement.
{"formula": "Cd3ZnTe4", "space_group": "I-42m", "property": "refractive index and optical absorption", "method": {"name": "r²SCAN with spin–orbit coupling, by independent particles, with the shift that would give HSE06's gap without the coupling, and without excitons, local fields or phonons", "program": "dft", "known_error": "In our tests it missed 15 measured gaps of compounds of Tl, Pb or Bi by 0.4 eV on average, mostly too low, and eight refractive indices were 4% too high."}, "notes": ["Each transition is smeared by 0.1 eV, which limits how well an onset is placed.", "The onsets share the error of HSE06's gap. In our tests on 150 semiconductors to which it gave 1 to 4 eV, HSE06 missed the measured gap by 0.3 eV on average, and was up to about 1 eV too narrow in ionic ones.", "The remaining notes are on the crystal's structure and ground state.", "The gap in r²SCAN+rVV10 is typically 20 to 30% too narrow, by our tests.", "With spin–orbit coupling a gap in r²SCAN+rVV10 is usually too narrow, so it needn't be nearer the real one than the gap without."], "caution": "Some of these results are doubtful; see the notes after them.", "structure": {"cell": {"a": 6.41, "c": 12.792}, "sites": [["Cd", "2a", 0, 0, 0], ["Cd", "4d", 0, 0.5, 0.25], ["Zn", "2b", 0, 0, 0.5], ["Te", "8i", 0.2377, 0.2377, 0.3802]], "relaxed_in": "r²SCAN+rVV10", "starting_structure": "a calculated one from the Alexandria database"}, "values": {"refractive_index_at_long_wavelengths": 2.71, "electronic_permittivity": 7.32, "refractive_index_at_589_nm": 3.03, "refractive_index_at_589_nm_by_polarisation": {"across c": 3.02, "along c": 3.04}, "birefringence_at_long_wavelengths": 0.005, "birefringence_at_589_nm": 0.016, "abbe_number": null, "onset_of_direct_absorption_at_1_per_μm_eV": 1.63, "onset_above_band_gap_eV": 0.18, "onset_of_direct_absorption_at_10_per_μm_eV": 2.68, "direct_absorption_at_589_nm_per_μm": 4.5, "efficiency_of_an_ideal_solar_cell_0.5_μm_thick_by_direct_absorption_percent": 28.2}, "ground_state": {"method": "r²SCAN+rVV10", "program": "dft", "energy_above_hull_meV_per_atom": 4, "magnetic_order": "none"}, "notes_on_the_results": {"notes": ["Every transition is moved up by 0.38 eV, which without the coupling would make the least direct gap 1.71 eV, as in HSE06. The coupling narrows r²SCAN's least direct gap by 0.26 eV, to 1.07 eV, which the shift makes 1.45 eV. It narrows r²SCAN's band gap by 0.26 eV, and the same change turns the 1.71 eV in HSE06 into 1.45 eV.", "The absorption at 589 nm is rough: near that height above the edge, a sum on this k-mesh without the coupling is up to 50% off the converged absorption. The absorption that is given below without the coupling is the converged one.", "Up to 8 eV, the mean ε₂, smoothed, has peaks of 16 at 5.1 eV and 8.7 at 6.4 eV.", "Light of 589 nm lies above the direct gap, so the index there is the real part of a complex one, which we haven't tested and which can change fast with the wavelength. The mean index rises by 0.2272 from 656 to 486 nm, for an Abbe number of 8.9, which doesn't count, since the crystal absorbs at or near those wavelengths.", "Sunlight (AM1.5G) offers 31.0 mA/cm² above the band gap of 1.45 eV, of which a film 500 nm thick on a mirror, with no reflection at its front, absorbs 26.7. With only the radiative loss of a perfect absorber with that gap, a film's efficiency would be 28.2%.", "Without the coupling, by the same functional and shift, absorption would reach 1 per μm at 1.85 eV, which is 0.14 eV above its band gap of 1.71 eV; at 589 nm the absorption would be 3.8 per μm and the index 2.96; a film's efficiency would be 25.6%."]}, "run_times": {"this_property": ["r²SCAN single point, 2 runs (8 atoms): 6 s (32 k-points) and 15 s (147 k-points) on 4 vCPUs.", "r²SCAN single point with band energies, 2 runs (8 atoms, 32 k-points): 7 s (bands at 3 k-points) and 16 s (bands at 39 k-points) on 4 vCPUs (AMD EPYC).", "HSE06 single point (8 atoms, 75 k-points): 70 s on 16 vCPUs (AMD EPYC).", "r²SCAN+SOC single point with band energies (8 atoms, 32 k-points, with a search for the band edges): 36 s on 16 vCPUs (AMD EPYC).", "r²SCAN+SOC single point with independent-particle optics (8 atoms, 75 k-points, 2,025-point k-mesh for the optics, 92 empty bands): 8.3 min on 16 vCPUs (AMD EPYC).", "r²SCAN single point with independent-particle optics (8 atoms, 75 k-points, 2,025-point k-mesh for the optics, 46 empty bands): 51 s on 16 vCPUs (AMD EPYC).", "r²SCAN single point with independent-particle optics (8 atoms, 75 k-points, 46 empty bands): 2.5 min on 4 vCPUs (Intel Xeon).", "Together these used 3.1 vCPU-hours."]}}